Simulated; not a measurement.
{"formula": "Ni2AuGa2", "space_group": "P4/mbm", "property": "relaxed structure and formation energy", "method": {"name": "r²SCAN", "program": "dft", "known_error": "On alloys and other crystals with few anions or none in our tests, it missed measured formation enthalpies by 0.05 eV per atom and volumes by 1.5% on average. Its competing phases and elements may have used any of our builds. Put on one zero, their energies agreed within 0.13 meV per atom in nine of ten, but about one magnetic run in fifty ended in another state."}, "notes": ["A learned potential took the relaxation's first steps, and DFT finished it. No distortion of lower symmetry was looked for, except any that an order of spins or orbitals brings, so the crystal may be unstable against one.", "The values with spin–orbit coupling rest on a further run, with no atom moved. All the others leave it out.", "The hull is built from a list of measured and predicted phases of these elements, in the same method. Most of those were relaxed by a learned potential and then loosely by DFT, which in a few left the potential's cell as it was.", "In our tests the cohesive energies of 22 transition metals missed by 0.4 eV per atom on average, and a compound carries its elements' errors in proportion.", "The states at the Fermi level are averaged over about 0.1 eV.", "The formation energy is relative to ferromagnetic fcc Ni, fcc Au and α-Ga.", "Our list of phases has no other structure of this formula, so none was compared."], "values": {"formation_energy_eV_per_atom": -0.255, "energy_above_hull_meV_per_atom": 66, "cohesive_energy_eV_per_atom": 3.94, "band_gap_eV": 0.0, "states_at_fermi_level_per_eV_per_atom": 0.4, "unenhanced_sommerfeld_coefficient_mJ_per_K2_per_mol_of_atoms": 0.93, "density_g_per_cm3": 11.34, "volume_Å3_per_atom": 13.29, "magnetic_order": "none", "formation_energy_with_spin_orbit_eV_per_atom": -0.259, "band_gap_with_spin_orbit_eV": 0.0, "states_at_fermi_level_with_spin_orbit_per_eV_per_atom": 0.4, "dimensions_of_bonding": 3, "is_polar": false, "nearest_neighbours_Å": {"Ni–Ga": 2.43, "Ni–Au": 2.71}, "neighbours": {"Ni": "6 Ga (2 at 2.43 and 4 at 2.48 Å), 3 Ni (1 at 2.61 and 2 at 2.77 Å) and 2 Au at 2.71 Å", "Au": "4 Ni at 2.71 Å, 2 Au at 2.77 Å and 8 Ga at 2.94 Å", "Ga": "6 Ni (2 at 2.43 and 4 at 2.48 Å), 2 Ga at 2.77 Å and 4 Au at 2.94 Å"}, "lowest_mixture_of_other_formulas": [{"formula": "NiGa", "space_group": "P6/mmm", "share_of_atoms": 0.8, "formation_energy_eV_per_atom": -0.402, "structure_is_by_analogy": true}, {"formula": "Au", "share_of_atoms": 0.2}], "energy_above_that_mixture_meV_per_atom": 66}, "structure": {"cell": {"a": 6.931, "c": 2.767}, "sites": [["Ni", "4g", 0.1331, 0.6331, 0], ["Au", "2a", 0, 0, 0], ["Ga", "4h", 0.3374, 0.8374, 0.5]], "relaxed_in": "r²SCAN", "before_relaxation": {"source": "a calculated one from the Alexandria database", "space_group": "P4/mbm", "cell": {"a": 7.016, "c": 2.81}, "sites": [["Ni", "4g", 0.132, 0.632, 0], ["Au", "2a", 0, 0, 0], ["Ga", "4h", 0.3363, 0.8363, 0.5]]}}, "notes_on_the_results": {"notes": ["The NiGa in the mixture lies 41 meV per atom below a measured form, which is in space group Pm-3m (COD 1523760).", "No lower state came from starting with parallel or opposed spins."]}, "run_times": {"relaxation_and_ground_state": ["The learned potential PET-OMat, first guess at the structure, which DFT may not use (10 atoms): 8 s on 4 vCPUs (Intel Xeon).", "r²SCAN single point, 11 runs: from 5 s (10 atoms, 252 k-points, light settings) to 35 s (10 atoms, 252 k-points, spin-polarised, light settings) on 4 vCPUs (AMD EPYC), summing to 3.2 min.", "r²SCAN single point (20 atoms, 128 k-points, spin-polarised, light settings): 18 s on 16 vCPUs (AMD EPYC).", "r²SCAN relaxation (10 atoms, 288 k-points, 5 steps): 12 s on 4 vCPUs (AMD EPYC).", "r²SCAN single point with band energies (10 atoms, 350 k-points, bands at 165 k-points): 9 s on 16 vCPUs (AMD EPYC).", "r²SCAN single point with density of states (10 atoms, 162 k-points, 1,296-point k-mesh for the density of states): 18 s on 4 vCPUs (AMD EPYC).", "r²SCAN+SOC single point with density of states (10 atoms, 162 k-points, 1,296-point k-mesh for the density of states): 34 s on 16 vCPUs (AMD EPYC).", "Together these used 32 vCPU-minutes."]}}